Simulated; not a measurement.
{"formula": "PdSe2", "space_group": "Cmce", "property": "optical response and colour of a metal", "method": {"name": "r²SCAN+rVV10", "program": "dft", "known_error": "In our tests on 21 metals, its reflectance near 633 nm missed the measured one by 4 percentage points in the median, but by 19 to 28 in copper, TiN and AuAl₂, and in an earlier test by 38 in VN."}, "notes": ["The spectrum is that of independent particles, without local fields or spin–orbit coupling. The free electrons' damping isn't calculated, but taken as 0.1 eV. The transitions between bands are smeared by 0.1 eV, and their lifetimes, which would smooth peaks and dips, are left out.", "A reflectance is a flat surface's at normal incidence, and the colour is that of its mirror reflection in daylight. They and ε are means over polarisations. The film is free-standing and has that mean ε, and the sunlight is AM1.5G. The sphere is far smaller than the wavelength, and a value for a range is a mean over photon energy.", "Local fields would change ε most for light polarised perpendicular to its layers.", "The lowest plasmon is taken as the first energy at which ε₁ rises through zero with an ε₂ under 2, or under 5 if that zero is sharp. The strongest peak of energy loss can lie far higher."], "values": {"unscreened_plasma_energy_of_free_electrons_eV": 2.73, "least_unscreened_plasma_energy_over_polarisations_eV": 2.02, "polarisation_of_plasmon_and_onset": "along a", "lowest_plasmon_eV": 5.44, "interband_onset_eV": null, "reflectance_percent": {"450 nm": 62, "550 nm": 58, "633 nm": 59, "650 nm": 59}, "permittivity_at_633_nm": {"ε1": -2.6, "ε2": 27}, "interband_ε2": {"0.5 eV": 15, "0.75 eV": 28, "1 eV": 41, "1.25 eV": 31, "1.5 eV": 30, "2 eV": 26, "3 eV": 11, "5 eV": 3.2}, "plasmonic_quality_−ε1/ε2_at_633_nm": 0.1, "colour_CIELAB": {"L*": 81, "a*": 1, "b*": -2, "C*": 2}, "sunlight_absorbed_by_an_opaque_piece_percent": 41, "daylight_through_a_10_nm_film_percent": 19, "width_of_hyperbolic_range_eV": 0.0, "absorption_of_a_small_sphere_in_water_um2_per_um3": {"400 to 700 nm": 14, "700 to 1350 nm": 3.8}, "mean_interband_ε2_from_800_to_2500_nm": 30}, "structure": {"cell": {"a": 3.747, "b": 6.378, "c": 10.608}, "sites": [["Pd", "4a", 0, 0, 0], ["Se", "8f", 0, 0.1661, 0.3763]], "relaxed_in": "r²SCAN+rVV10", "starting_structure": "a calculated one from the Open Quantum Materials Database"}, "ground_state": {"method": "r²SCAN+rVV10", "program": "dft", "energy_above_hull_meV_per_atom": 26, "magnetic_order": "none"}, "notes_on_the_results": {"notes": ["The free electrons' plasma energy is 2.73 eV (3.2 along a, 2.0 along b and 2.9 along c). The plasmon is given for light polarised along a, where the crystal conducts best. That polarisation's ε₁ first rises through zero at 0.44 eV, but with an ε₂ of 39 that is too damped to count as a plasmon. The lowest zero that is sharp, or has little loss, is the plasmon at 5.44 eV. By axis, the lowest plasmons are: 5.44 eV (a zero at 0.44 eV is too damped) along a, 5.21 eV (a zero at 0.36 eV is too damped) along b and 4.16 eV (a zero at 0.42 eV is too damped) along c.", "Up to 8 eV, the mean ε₂ of the transitions between bands has local peaks of 41 at 1.0 eV and 4.5 at 4.5 eV. For light polarised along a, the ε₂ of the transitions between bands is already over 1 at 0.3 eV, the lowest energy that is looked at, so no onset is given. A clear window, in which it stays under 1 just above the plasmon, is looked for only where the plasmon lies under 5 eV.", "At 633 nm, by axis, ε is −12 + 33i along a, 3.1 + 26i along b and 1.3 + 21i along c. Depending on the polarisation, it reflects 68% along a, 56% along b and 53% along c, a contrast of 15 points.", "Between 0.5 and 5 eV, a small sphere of it in water absorbs with its most prominent peak at 4.82 eV, where its cross-section for each volume is 116 μm² per μm³ and ε is −2.1 + 2.6i for the polarisation that absorbs most. The sphere's plasmon needs ε₁ near −3.5 and a small ε₂.", "From 5.22 eV to 6.25 eV, ε₁ is negative for one polarisation and positive for another, and that is the widest of several such stretches. But to count as hyperbolic it has to be larger in size than ε₂ in both, and no such range is 0.05 eV wide. Within that stretch it comes nearest at 5.44 eV, where ε is 0.00 + 1.9i along a, 0.91 + 2.6i along b and −1.6 + 4.6i along c.", "The remaining notes are on the crystal's structure and ground state.", "The crystal lies 26 meV per atom above another structure of this formula, one built by analogy with a form of PtSe₂, in space group P-3m1.", "Another structure of this formula, a measured one (COD 1539273) in space group Pbca, lies 17 meV per atom below the crystal."]}, "run_times": {"this_property": ["r²SCAN+rVV10 single point with independent-particle optics (6 atoms, 576 k-points, 98 bands, k·p interpolation between the k-points): 2.0 min on 4 vCPUs (AMD EPYC)."]}}